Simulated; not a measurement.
{"material": "amorphous Si₅₁Al₄₉ oxynitride with 31% N", "nominal_atomic_percent": {"Al": 19.45, "N": 18.7, "O": 41.61, "Si": 20.24}, "how_its_cells_were_made": "The learned potential PET-MAD-S 1.6 cooled 6 melts of about 100 atoms (starting temperature 3700 to 4300 K) at 82 to 94 K/ps, with its pressure corrected to DFT's, to 45% of their starting temperature, and then to 300 K in a few ps. VASP, in r²SCAN+rVV10 without spin, then relaxed each glass's atoms and volume at 0 K. Springs kept the hot anions from pairing. So fast a quench leaves more disorder than a real glass has, and the composition may really crystallise or unmix.", "cell": "Number 4 of 6. One cell's values scatter about the glass's.", "atoms_in_the_cell": {"Al": 19, "N": 19, "O": 40, "Si": 20}, "structure": {"method": "A learned potential's quench, last relaxed in r²SCAN+rVV10 by our DFT code.", "cubic_cell_side_angstrom": 10.237, "positions_angstrom": {"Al": [[5.74, 1.31, 5.14], [8.98, 3.6, 9.17], [7.65, 7.01, 5.02], [2.76, 6.96, 2.91], [6.91, 8.57, 2.13], [0.28, 1.38, 3.8], [7.47, 0.85, 2.76], [6.08, 9.03, 7.53], [0.53, 3.35, 6.35], [4.5, 4.16, 4.25], [9.84, 9.18, 1.02], [7.98, 6.79, 10.15], [0.32, 7.63, 8.85], [7.93, 3.95, 5.77], [3.62, 5.8, 0.65], [0.75, 2.11, 0.66], [5.88, 3.65, 8.92], [9.22, 3.43, 2.7], [2.07, 0.16, 9.5]], "N": [[2.08, 9.37, 5.87], [6.21, 2.05, 2.15], [0.94, 4.89, 5.32], [1.76, 3.59, 7.73], [6.83, 2.5, 6.0], [1.11, 0.11, 0.86], [8.54, 0.44, 7.39], [6.98, 6.87, 1.34], [1.05, 0.57, 8.03], [0.86, 1.78, 5.46], [9.08, 3.34, 7.18], [3.74, 4.16, 5.96], [6.35, 0.03, 3.9], [9.82, 7.16, 0.41], [0.32, 4.24, 10.23], [0.97, 9.99, 3.37], [6.45, 7.56, 3.73], [7.22, 8.46, 6.1], [5.99, 4.68, 3.13]], "O": [[1.88, 8.51, 8.99], [3.76, 9.66, 9.74], [8.08, 3.78, 1.4], [0.55, 2.56, 2.36], [4.82, 1.57, 0.11], [8.79, 1.78, 3.42], [7.54, 5.68, 6.26], [9.68, 9.25, 5.23], [4.54, 2.33, 4.13], [4.3, 2.99, 8.54], [7.31, 2.63, 8.77], [4.39, 6.47, 2.07], [5.8, 5.05, 7.95], [1.23, 6.11, 8.66], [4.07, 6.9, 9.66], [7.0, 7.41, 8.56], [4.42, 8.23, 4.96], [5.63, 4.14, 0.37], [5.77, 9.53, 1.22], [9.19, 6.8, 4.38], [2.79, 8.47, 2.03], [8.91, 4.23, 4.32], [9.47, 9.42, 9.54], [2.99, 4.42, 9.96], [3.48, 0.65, 2.41], [3.25, 5.53, 4.0], [3.73, 3.1, 1.72], [1.41, 7.41, 4.06], [8.17, 5.31, 9.02], [3.23, 1.49, 6.77], [10.15, 5.19, 2.54], [9.55, 7.98, 7.45], [8.36, 9.62, 1.95], [1.98, 6.06, 1.42], [5.45, 10.13, 6.2], [2.76, 6.75, 6.35], [2.33, 1.97, 10.02], [6.19, 10.04, 8.9], [9.61, 1.86, 9.68], [4.22, 8.4, 7.57]], "Si": [[1.75, 0.76, 6.48], [3.31, 8.24, 6.13], [4.54, 1.86, 2.51], [5.97, 6.32, 2.58], [0.94, 8.89, 4.63], [10.08, 5.51, 4.22], [9.73, 0.52, 8.65], [2.57, 5.35, 5.53], [3.29, 3.08, 7.19], [7.87, 2.03, 7.25], [2.17, 9.92, 2.18], [6.48, 3.66, 1.77], [0.41, 5.72, 1.03], [1.55, 4.6, 9.03], [3.71, 2.83, 0.04], [5.93, 8.97, 4.86], [7.1, 5.93, 7.87], [5.28, 0.05, 10.17], [3.46, 8.17, 9.03], [8.79, 9.11, 6.57]]}}, "density": {"method": "The volume that VASP's r²SCAN+rVV10 gave after the learned potential's quench.", "known_error": "It was 4% from the measured density (root mean square) in 45 oxide glasses and dense films.", "g_per_cm3": 3.07}, "thermal_conductivity": {"method": "Calculated by the harmonic theory of Allen and Feldman, in r²SCAN+rVV10 without spin, by our plane-wave PAW DFT code. That relaxed the cell's atoms again at its volume, to 0.003 eV/Å, and found its force constants by perturbation theory, at 500 eV and Γ. They were interpolated to 4×4×4 wavevectors, with the long-ranged forces of the Born charges. A mode's diffusivity sums its couplings to the others by the heat flux, and we gave that sum's delta function a Gaussian's standard deviation of 1.7 meV, which is four spacings of the lower half of the modes. The modes have Bose–Einstein statistics, and the structure is frozen at every temperature. Anharmonicity, the long free paths of sound waves, any electrons' heat and a film's interfaces are left out.", "known_error": "It usually reads low, and it failed its check on films. For about 55 bulk oxide glasses at room temperature, it gave a median 0.8 of the measured value, and 0.65 to 1.1 for eight in ten. About a quarter of those were measured as diffusivities, which we multiplied by our own heat capacities. For 19 oxide and nitride films the median was 0.8 too, but that range was 0.5 to 1.6, and it predicted the changes between one laboratory's films no better than assuming none. In–Zn and In–Ga–Zn oxides read 0.45 to 0.75, and no oxide of Hf or Zr could be checked. Other temperatures are nearly unchecked, and the cold values can be much lower still, as Si₃N₄'s was at 100 K.", "cautions": ["Some of these results are doubtful; see the notes after them."], "at_300_k_w_per_m_k": 1.32, "along_x_y_and_z_at_300_k_w_per_m_k": [1.23, 1.41, 1.32], "by_temperature_w_per_m_k": {"100 K": 0.507, "150 K": 0.801, "200 K": 1.03, "250 K": 1.19, "300 K": 1.32, "400 K": 1.49, "500 K": 1.59, "600 K": 1.65}, "notes_on_the_results": {"cautions": ["In this cell, halving or doubling the Gaussian changes the value at 100 K by 10%."]}}, "dielectric_response": {"method": "Perturbation theory in r²SCAN+rVV10 by our DFT code, on a shifted 2×2×2 mesh, with the ions' part from the harmonic modes at Γ. One soft mode can dominate that part in a cell.", "known_error": "These weren't themselves checked against measurements. In 356 oxide cells both constants were a median 2% above those of a method in VASP, whose static constant erred by about 25% against measured oxides. That one was 1.6 to 1.8 times too high for five of nine films with much La or Zr, and only 0.4 to 0.6 of the four highest measured constants, those of Nb₂O₅, SrTa₂O₆, LaLuO₃ and a bismuth borate.", "electronic_dielectric_constant": 3.19, "static_dielectric_constant": 8.63, "mean_born_charges_e": {"Al": 2.82, "N": -2.25, "O": -1.91, "Si": 3.29}}, "run_times": ["r²SCAN+rVV10 relaxation, perturbation theory with a field and Allen–Feldman sums in our DFT code (98 atoms): 323 s on 16 vCPUs (AMD EPYC)."]}